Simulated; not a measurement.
{"formula": "YMg2Au2", "space_group": "P2_1/m", "property": "electric field gradients and quadrupole couplings", "method": {"name": "r²SCAN", "program": "dft", "known_error": "These runs use's own PAW data, which differ from the ground state's."}, "notes": ["The gradients are for atoms at rest. Vzz is the tensor's principal value of largest size. A coupling is the size of eQVzz/h, for the isotope's tabulated quadrupole moment Q (Stone, IAEA, INDC(NDS)-0833, 2021). A site's number counts its element's sites in the structure's order.", "Spin–orbit coupling is left out, which can move the gradients at and beside Au. In our tests it moved some heavy elements' by next to nothing, and Bi's in Bi₂Se₃ by over half."], "caution": "Some of these results are doubtful; see the notes after them.", "structure": {"cell": {"a": 5.138, "b": 4.822, "c": 9.118, "beta": 111.5}, "sites": [["Y", "2e", 0.1218, 0.25, 0.2921], ["Mg", "2e", 0.4097, 0.25, 1.0465], ["Mg", "2e", 0.3633, 0.25, 0.6753], ["Au", "2e", 0.8369, 0.25, 0.9273], ["Au", "2e", 0.7608, 0.25, 0.4853]], "relaxed_in": "r²SCAN", "starting_structure": "a calculated one from the Alexandria database"}, "values": {"sites": {"Y": {"Vzz_1e21_V_per_m2": 3.04, "asymmetry": 0.51}, "Mg1": {"Vzz_1e21_V_per_m2": 1.67, "asymmetry": 0.1, "isotope": "25Mg", "quadrupole_coupling_size_MHz": 8.02, "highest_NQR_line_MHz": 2.4}, "Mg2": {"Vzz_1e21_V_per_m2": 1.71, "asymmetry": 0.51, "isotope": "25Mg", "quadrupole_coupling_size_MHz": 8.21, "highest_NQR_line_MHz": 2.35}, "Au1": {"Vzz_1e21_V_per_m2": 18.3, "asymmetry": 0.77, "Vzz_axis": "at 70° to its shortest bond (to Mg)", "isotope": "197Au", "quadrupole_coupling_size_MHz": 241, "highest_NQR_line_MHz": 132}, "Au2": {"Vzz_1e21_V_per_m2": 8.1, "asymmetry": 0.66, "Vzz_axis": "towards a neighbouring Y", "isotope": "197Au", "quadrupole_coupling_size_MHz": 107, "highest_NQR_line_MHz": 57.4}}}, "ground_state": {"method": "r²SCAN", "program": "dft", "energy_above_hull_meV_per_atom": 57, "magnetic_order": "none"}, "notes_on_the_results": {"notes": ["By Löwdin's projections in the DFT code, Au1's d orbitals hold 9.74 electrons, and dxy + dx²−y² − (dxz + dyz)/2 − dz² is 0.00, with z along the axis of Vzz; Au2's d orbitals hold 9.70 electrons, and dxy + dx²−y² − (dxz + dyz)/2 − dz² is +0.01, with z along the axis of Vzz. These counts move charge from anions to cations, so they compare only between sites with like neighbours, and to about 0.03 electron. A positive imbalance makes Vzz more positive, but uneven p orbitals, which aren't counted, often outweigh it.", "The gradient at Au1 and Au2 is less sure than the known error says. Those of linear gold(I) were 11 to 38% too small, and those of square-planar gold(III) up to 1.9 mm/s off, most of all where the measured one is near zero.", "At Y, Mg1 and Mg2, a coarser mesh of k-points may change the gradient by up to a quarter, or by 0.04 × 10²¹ V/m² where it is small.", "The remaining notes are on the crystal's structure and ground state.", "The crystal's relaxation moved far from the starting structure."]}, "run_times": {"this_property": ["r²SCAN single point with electric field gradients (10 atoms, 1,904 k-points): 81 s on 16 vCPUs (Intel Xeon).", "r²SCAN single point with electric field gradients on a coarser k-mesh as a check (10 atoms, 910 k-points): 51 s on 4 vCPUs (Intel Xeon).", "r²SCAN single point (10 atoms, 440 k-points): 10 s on 16 vCPUs (AMD EPYC).", "Together these used 28 vCPU-minutes."]}}